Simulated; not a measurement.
{"formula": "Cs3NpSn2Te6", "space_group": "C2/m", "property": "Mössbauer parameters", "of": {"nucleus": "237Np"}, "method": {"name": "r²SCAN+rVV10", "program": "dft", "known_error": "In our tests its isomer shifts missed 6 measured ones by 6 mm/s on average, of a range of 92."}, "notes": ["The parameters are for atoms at rest. They are calculated with harder PAW data than usual. Velocities are for the γ ray of 59.54 keV. The coupling is eQVzz, for the ground level's tabulated quadrupole moment Q of +3886 mb (Stone, IAEA, INDC(NDS)-0833, 2021).", "The isomer shift is against NpAl₂, from the density at the nucleus by a straight line that is fitted to the measured shifts of 6 sites. So few sites, of which only one is in a metal, make the known error itself unsure. The one of Np(VI) was missed by 16 mm/s when it was left out of the fit. We haven't compared this nucleus's calculated couplings with measured ones.", "Spin–orbit coupling is left out, which can move the gradients at and beside Np, Sn and Te. In our tests it moved some heavy elements' by next to nothing, and Bi's in Bi₂Se₃ by over half.", "The gradients are those of the magnetic state, whose order, uneven filling of the orbitals or slight distortion can give a site a gradient or an asymmetry that the structure's symmetry forbids.", "The remaining notes are on the crystal's structure and ground state.", "A partly filled 5f shell has several states in r²SCAN, and a calculation can end in one that is up to 0.1 eV per atom above the lowest, with another gap and another ranking of the magnetic orders. In our tests, r²SCAN's volumes for metals with moments on uranium, plutonium or americium ran from 6% too small to 15% too large.", "The ground state's moments on neptunium are the spins alone, without the orbital moments that spin–orbit coupling brings. The real moments on neptunium, and their order, may be quite different, and in many such metals they vanish.", "DFT can miss strong correlation in the 5f bands of neptunium, so the real states at the Fermi level may be quite different.", "r²SCAN+rVV10 can give a metal moments that are too large, or that the real one lacks, and can choose the wrong order."], "caution": "The crystal's structure or ground state is in some doubt; see the notes after the results.", "values": {"sites": {"Np": {"isomer_shift_mm_per_s": 3, "quadrupole_coupling_mm_per_s": null}}}, "structure": {"cell": {"a": 7.919, "b": 13.708, "c": 9.162, "beta": 106.67}, "sites": [["Cs", "2a", 0, 0, 0], ["Cs", "4g", 0, 0.3284, 0], ["Np", "2d", 0, 0.5, 0.5], ["Sn", "4h", 0, 0.166, 0.5], ["Te", "4i", 0.2385, 0, 0.6898], ["Te", "8j", 0.2249, 0.3374, 0.6875]], "relaxed_in": "r²SCAN+rVV10", "starting_structure": "a calculated one from the Alexandria database"}, "ground_state": {"method": "r²SCAN+rVV10", "program": "dft", "energy_above_hull_meV_per_atom": 63, "magnetic_order": "antiferromagnetic", "kind_of_order_is_decided_in_this_method": false}, "notes_on_the_results": {"notes": ["At Np the calculation gives a quadrupole coupling eQVzz of +14.91 mm/s, from Vzz = +7.62 at 58° to its shortest bond (to Te) and η = 0.13, with Vzz in 10²¹ V/m².", "No quadrupole coupling is given as a value, since the f shell may be partly filled, and this calculation can't be relied on for which of its orbitals are filled.", "No hyperfine field is given, since at Np it usually comes mostly from the 5f electrons' orbital moment, which needs spin–orbit coupling.", "The remaining notes are on the crystal's structure and ground state.", "The magnetic order is undecided, since the lowest states are too close to rank with confidence."]}, "run_times": {"this_property": ["r²SCAN+rVV10 single point with electric field gradients, 2 runs (24 atoms, spin-polarised, 800 eV cutoff): 5.9 min (96 k-points) and 18 min (216 k-points) on 32 vCPUs (Intel Xeon)."]}}